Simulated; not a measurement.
{"formula": "FeOF", "space_group": "Pmc2_1", "property": "relaxed structure and formation energy", "method": {"name": "r²SCAN+U (U = 2.5 eV on Fe)", "program": "dft", "known_error": "On oxides and halides with a U in our tests, it missed measured formation enthalpies by 0.03 eV per atom and volumes by 1% on average. Its competing phases and elements may have used any of our builds. Put on one zero, their energies agreed within 0.13 meV per atom in nine of ten, but about one magnetic run in fifty ended in another state."}, "notes": ["A learned potential took the relaxation's first steps, and DFT finished it. No distortion of lower symmetry was looked for, except any that an order of spins or orbitals brings, so the crystal may be unstable against one.", "The hull is built from a list of measured and predicted phases of these elements, in the same method. Most of those were relaxed by a learned potential and then loosely by DFT, which in a few left the potential's cell as it was.", "The energies of the metals with a U, and of O₂, F₂ and Cl₂, each have a shift that is fitted to measured formation enthalpies.", "In our tests on fluorides of Cr and Co, the method favoured the metal's higher valence by about 0.2 eV per metal atom, which bears on the energy above the hull.", "A label such as Fe1 counts that element's sites, in the structure's order.", "The formation energy is relative to Fe's fitted energy, O₂'s fitted energy and F₂'s fitted energy.", "The relaxed crystal is itself among the listed phases, one from the Materials Project.", "In our tests on oxides, the gap in r²SCAN with a U missed measured ones by 0.5 eV on average, and was about as often too wide as too narrow.", "r²SCAN+U can choose the wrong magnetic order, or give one to a crystal that really has none."], "structure": {"cell": {"a": 3.041, "b": 6.584, "c": 6.584}, "sites": [["Fe", "2a", 0, 0.2271, 0], ["Fe", "2b", 0.5, 0.2363, 0.4586], ["O", "2a", 0, 0.2605, 0.2834], ["O", "2b", 0.5, 0.0492, 0.9812], ["F", "2a", 0, 0.2625, 0.6806], ["F", "2b", 0.5, 0.4458, 0.9796]], "relaxed_in": "r²SCAN+U (U = 2.5 eV on Fe)", "before_relaxation": {"source": "a calculated one from the Materials Project", "space_group": "Pmc2_1", "cell": {"a": 3.064, "b": 6.606, "c": 6.591}, "sites": [["Fe", "2a", 0, 0.2247, 0], ["Fe", "2b", 0.5, 0.2422, 0.4627], ["O", "2a", 0, 0.2629, 0.2907], ["O", "2b", 0.5, 0.05, 0.9864], ["F", "2a", 0, 0.2635, 0.6853], ["F", "2b", 0.5, 0.4433, 0.986]]}}, "values": {"formation_energy_eV_per_atom": -2.114, "energy_above_hull_meV_per_atom": 4, "band_gap_eV": 2.71, "gap_is_direct": false, "least_direct_gap_eV": 2.8, "density_g_per_cm3": 4.58, "volume_Å3_per_atom": 10.99, "magnetic_order": "ferrimagnetic", "kind_of_order_is_decided_in_this_method": true, "net_moment_μB_per_formula_unit": 0.0, "dimensions_of_bonding": 3, "is_polar": true, "nearest_neighbours_Å": {"Fe–O": 1.88, "Fe–F": 2.1}, "neighbours": {"Fe1": "3 O (1 at 1.88 and 2 at 1.92 Å) and 3 F (2 at 2.10 and 1 at 2.12 Å) [FeO₃F₃ octahedron, angles 81 to 104°]", "Fe2": "3 O (1 at 1.89 and 2 at 1.92 Å) and 3 F (1 at 2.10 and 2 at 2.12 Å) [FeO₃F₃ octahedron, angles 81 to 105°]", "O1": "3 Fe (1 at 1.88 and 2 at 1.92 Å)", "O2": "3 Fe (1 at 1.89 and 2 at 1.92 Å)", "F1": "3 Fe at 2.12 Å", "F2": "3 Fe at 2.10 Å"}, "shortest_distances_of_other_pairs_Å": {"Fe–Fe": 3.04}, "lowest_mixture_of_other_formulas": [{"formula": "Fe2O3", "space_group": "R-3c", "share_of_atoms": 0.556, "formation_energy_eV_per_atom": -1.703, "structure_is_from": "the Materials Project"}, {"formula": "FeF3", "space_group": "R-3c", "share_of_atoms": 0.444, "formation_energy_eV_per_atom": -2.638, "structure_is_from": "the Materials Project"}], "energy_above_that_mixture_meV_per_atom": 4}, "measured": ["Measured on FeOF (rutile, P42/mnm): density 4.58 g/cm³ (X-ray density, X-ray cell).", "Measured on FeOF (rutile, P42/mnm): density 4.55 g/cm³ (single crystal, X-ray density, X-ray cell)."], "notes_on_the_results": {"notes": ["Through its 3 O and 3 F, each Fe shares edges with 2 Fe, and corners with 8 Fe (Fe–O/F–Fe 126 to 134°).", "Another structure of this formula, one from the Materials Project in space group P4_2/m, lies 2 meV per atom below the crystal, which counts as a tie, and has nearly the same volume.", "Its opposed Fe moments are equal, as in an antiferromagnet, and it counts as ferrimagnetic only because no symmetry relates their sites.", "Occupations of the d shells' natural orbitals, out of 1 for each spin, with U = 2.5 eV on Fe: Fe1, majority 1.00, 0.99 × 4 and minority 0.24, 0.23, 0.12 × 2, 0.08; Fe2, majority 1.00, 0.99 × 4 and minority 0.24, 0.23, 0.13, 0.12, 0.08.", "The band gap is indirect, from a point near k = (0.18, 0.5, 0.01) to the zone-boundary point k = (0, 0.5, 0). Both edges of the gap belong to the spin of the negative moments. The least direct gap within one spin lies at a point near k = (0.19, 0.5, 0.01). Here k is in the reciprocal axes of the conventional cell."]}, "run_times": {"relaxation_and_ground_state": ["The learned potential PET-OMat, first guess at the structure, which DFT may not use (12 atoms): 12 s on 4 vCPUs (AMD EPYC).", "r²SCAN+U single point, 26 runs: from 8 s (12 atoms, 72 k-points, light settings) to 51 s (12 atoms, 256 k-points, spin-polarised) on 4 vCPUs (AMD EPYC), summing to 8.1 min.", "r²SCAN+U single point, 2 runs (24 atoms, spin-polarised, light settings): 9 s (36 k-points) and 9 s (32 k-points) on 16 vCPUs (AMD EPYC).", "r²SCAN+U relaxation, 3 runs (spin-polarised, 6 steps): from 13 s (12 atoms, 72 k-points) to 17 s (24 atoms, 36 k-points) on 16 vCPUs (AMD EPYC), summing to 45 s.", "r²SCAN+U single point with band energies, 3 runs (12 atoms, 300 k-points, spin-polarised): from 16 s (bands at 20 k-points) to 18 s (bands at 112 k-points) on 16 vCPUs (AMD EPYC), summing to 51 s.", "Together these used 64 vCPU-minutes."]}}